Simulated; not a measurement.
{"title": "Ge₂H₆(g) + Cl* → GeH₃* + GeH₃Cl(g), at a surface Si atom on Cl-covered Si(001)-2×1", "sort": "exchange with a surface group", "process": "epitaxy on Si from the vapour, or its doping, pretreatment or contamination", "equation": "Ge₂H₆(g) + Cl* → GeH₃* + GeH₃Cl(g)", "surface": "Cl-covered Si(001)-2×1: rows of dimers, eight to a cell. Each dangling bond bears Cl. The site is a surface Si atom. In the equation, * marks a group on the surface.", "molecules": ["digermane"], "series": [{"series": "exchange with a surface group, as the reaction changes (crystal: Si; face: (001)-2×1; cover of the other sites: Cl; at a surface Si atom)", "what_changes": "the reaction", "here": "Ge₂H₆(g) + Cl* → GeH₃* + GeH₃Cl(g)"}, {"series": "exchange with a surface group, as the crystal changes (reaction: Ge₂H₆(g) + Cl* → GeH₃* + GeH₃Cl(g); face: (001)-2×1; cover of the other sites: Cl)", "what_changes": "the crystal", "here": "Si, at a surface Si atom"}, {"series": "exchange with a surface group, as the face changes (reaction: Ge₂H₆(g) + Cl* → GeH₃* + GeH₃Cl(g); crystal: Si; cover of the other sites: Cl)", "what_changes": "the face", "here": "(001)-2×1, at a surface Si atom"}, {"series": "exchange with a surface group, as the site's atoms change (reaction: Ge₂H₆(g) + Cl* → GeH₃* + GeH₃Cl(g); crystal: Si; face: (001)-2×1; cover of the other sites: Cl)", "what_changes": "the site's atoms", "here": "at a surface Si atom"}], "method": {"slab": "The slab has 7 atomic layers, and was built at the bulk's r²SCAN+rVV10 lattice constants. Its lowest two layers are held, as is the underside's ending of H. The top's reconstruction and cover were chosen, and weren't tested against others. For this record DFT relaxed all but the 64 held atoms of the slab's 160 (Si₁₁₂H₃₂Cl₁₆), in a periodic cell of 15.37 by 15.37 Å at 90° (2.36 nm²) that is 27.5 Å high.", "dft": "Plane-wave PAW DFT in our DFT code, with a cutoff of 510 eV (around which the plane waves fade out), the single k-point (0.25, 0.25), Gaussian smearing of 0.02 eV and a dipole correction. Each gas is one molecule in a box, at the same cutoff. Structures were converged on r²SCAN+rVV10's own forces, to 0.03 eV/Å unless a doubt says otherwise, by our optimiser, in which a learned potential only chooses the next point. Each energy is then a single point with a search for lower electronic states, magnetic ones included. The values in HSE06-D3(BJ), rev-vdW-DF2, RPBE and ωB97M-V are such single points on r²SCAN+rVV10's structures, and not those methods' own minima or saddles. RPBE has no dispersion term, so can put a state that dispersion binds, as it does a large adsorbed molecule, far too high.", "search": "Paths were searched with the potential PET-MAD (PET-MAD-S 1.6, learned from r²SCAN without spin), with D3(BJ) added. From 1 choice of reacting atoms it relaxed 103 poses with the bonds half made, tried to climb from 10 of them to saddles, and drove the bonds from 10 other starts, and found 16 paths, repeats included. One of the lowest paths was then tried in DFT. Each saddle has a negative curvature in DFT, and was followed down on both sides. A lower path, or another reaction altogether, may exist. Any barrier between the gas and the path's start wasn't searched for in DFT.", "zero_point_terms": "They are harmonic, from the vibrations of 13 atoms at and around the reacting bonds, with all the others held. Each is for r²SCAN+rVV10's own states, and needn't suit a method whose value is between others.", "warnings": "The optimiser's points go through the program's interface for dynamics, which can warn of a trajectory's energy whenever the search jumps to an unrelated structure. A real change of electronic state at a given structure shows against its single point, and is then listed as a doubt."}, "known_errors": ["This sort of step hasn't been checked against measurements. Where 17 of our saddles' energies from the gas were set against experiments, mostly for small molecules on silicon and metals, r²SCAN+rVV10 was off by 0.38 eV on average (70% of their mean size), and too low in 16. On the same structures the error was 0.30 eV (55%) in rev-vdW-DF2, 0.28 eV (51%) in RPBE.", "In 94 random steps of this kind, a second search with two to four times the tries found a path more than 0.1 eV lower, or one with no barrier, in 6, where barriers averaged 1.0 eV. Six slower ones hadn't ended, and neither search can find a mechanism that wasn't among its routes.", "On our structures, mostly of non-metals, VASP's single points repeated 133 of r²SCAN+rVV10's barriers to 0.008 eV on average (1% of their mean size), and 159 reaction energies to 0.012 eV (1%). A finer k-mesh moved such values by under 0.01 eV on average (under 1%), and by 0.17 eV at most.", "Energies are electronic ones, extrapolated to no smearing, with no zero-point, thermal or entropy terms and no spin–orbit coupling. They hold for this slab and coverage, and the slab's size wasn't varied for this case."], "doubts": ["Some of these results are doubtful; see the notes after them."], "reacting_bonds": {"site_and_mechanism": "the two bonds swap partners", "bonds_to_form": ["Ge161–Si11", "Ge162–Cl159"], "bonds_to_break": ["Ge161–Ge162", "Si11–Cl159"]}, "outcome": "Two saddles were found on the path.", "values": [{"quantity": "barrier", "definition": "The energy of saddle 2 less that of the path's start. It's the path's largest rise from a minimum to a later saddle.", "eV": {"r²SCAN+rVV10": 2.41, "HSE06-D3(BJ)": 2.37, "rev-vdW-DF2": 2.22, "RPBE": 3.15, "ωB97M-V": 2.4}, "agreement": "The slab's 4 methods with dispersion span 0.19 eV, or 8% of r²SCAN+rVV10's value.", "zero_point_term_to_add_eV": {"r²SCAN+rVV10": -0.02}}, {"quantity": "saddle's energy from the gas", "definition": "The energy of saddle 2 less that of the reactants apart. It's negative where the saddle lies below the gas's level.", "eV": {"r²SCAN+rVV10": 2.19, "HSE06-D3(BJ)": 2.06, "rev-vdW-DF2": 2.01, "RPBE": 3.31, "ωB97M-V": 2.13}, "agreement": "The slab's 4 methods with dispersion agree on the sign, and span 0.18 eV, or 8% of r²SCAN+rVV10's value. RPBE, without dispersion, has the same sign as r²SCAN+rVV10.", "zero_point_term_to_add_eV": {"r²SCAN+rVV10": -0.01}}, {"quantity": "reverse barrier, with further reactions"}, {"quantity": "largest rise", "definition": "Each method's own largest rise from one state to a later one, between the reactants and the products, among the states that it calculated. In r²SCAN+rVV10 it's from the path's start to saddle 2.", "eV": {"r²SCAN+rVV10": 2.41, "HSE06-D3(BJ)": 2.37, "rev-vdW-DF2": 2.22, "RPBE": 3.31, "ωB97M-V": 2.4}, "agreement": "The slab's 4 methods with dispersion span 0.19 eV, or 8% of r²SCAN+rVV10's value.", "zero_point_term_to_add_eV": {"r²SCAN+rVV10": -0.02}}, {"quantity": "adsorption energy", "definition": "The energy of the path's start less that of the reactants apart. It's negative where the gas binds, before it reacts. Only places near the reacting sites were searched.", "eV": {"r²SCAN+rVV10": -0.22, "HSE06-D3(BJ)": -0.31, "rev-vdW-DF2": -0.21, "RPBE": 0.15, "ωB97M-V": -0.27}, "agreement": "The slab's 4 methods with dispersion agree on the sign, and span 0.10 eV, or 45% of r²SCAN+rVV10's value. RPBE, without dispersion, has the opposite sign to r²SCAN+rVV10.", "zero_point_term_to_add_eV": {"r²SCAN+rVV10": 0.01}}, {"quantity": "reaction energy, with further reactions"}, {"quantity": "reaction energy to the lowest product found"}, {"quantity": "reaction energy before anything leaves, with further reactions"}, {"quantity": "desorption energy of what leaves, with further reactions"}], "rate_constants": {"about": "log₁₀ of rates in s⁻¹ over one saddle at one site, by harmonic transition-state theory. Each takes its method's energies, and r²SCAN+rVV10's quantum vibrations of the atoms that the zero-point terms cover, with those under 50 cm⁻¹ raised to that. The spread is that of the methods with dispersion. It isn't the whole error, since tunnelling, other paths, anharmonic motion and the other atoms' entropy are left out. None is given where a barrier is too low for the theory, or from a molecule that the method binds by under 3kT. They haven't been checked against measurements, and aren't rates of growth or etching.", "tables": [{"of": "From the gas over saddle 2. It's for a free site and an ideal gas at 1 Torr, and holds while adsorbed molecules mostly desorb again. None is given where they would mostly fill the site.", "rates": [{"celsius": 400, "log10_per_second": {"r²SCAN+rVV10": -15.5, "HSE06-D3(BJ)": -14.5, "rev-vdW-DF2": -14.1, "RPBE": -23.8, "ωB97M-V": -15.0}, "spread_in_decades": 1.4}, {"celsius": 600, "log10_per_second": {"r²SCAN+rVV10": -11.5, "HSE06-D3(BJ)": -10.8, "rev-vdW-DF2": -10.5, "RPBE": -18.0, "ωB97M-V": -11.2}, "spread_in_decades": 1.0}, {"celsius": 800, "log10_per_second": {"r²SCAN+rVV10": -9.0, "HSE06-D3(BJ)": -8.4, "rev-vdW-DF2": -8.2, "RPBE": -14.3, "ωB97M-V": -8.7}, "spread_in_decades": 0.8}, {"celsius": 1000, "log10_per_second": {"r²SCAN+rVV10": -7.3, "HSE06-D3(BJ)": -6.8, "rev-vdW-DF2": -6.6, "RPBE": -11.7, "ωB97M-V": -7.0}, "spread_in_decades": 0.7}]}, {"of": "From the path's start over saddle 2. The molecule can desorb instead, so this doesn't rank gases by how readily they react.", "rates": [{"celsius": 400, "log10_per_second": {"r²SCAN+rVV10": -6.5, "HSE06-D3(BJ)": -6.2, "rev-vdW-DF2": -5.1, "RPBE": null, "ωB97M-V": -6.4}, "spread_in_decades": 1.4}, {"celsius": 600, "log10_per_second": {"r²SCAN+rVV10": null, "HSE06-D3(BJ)": -2.2, "rev-vdW-DF2": null, "RPBE": null, "ωB97M-V": -2.3}}, {"celsius": 800, "log10_per_second": {"r²SCAN+rVV10": null, "HSE06-D3(BJ)": 0.3, "rev-vdW-DF2": null, "RPBE": null, "ωB97M-V": null}}]}]}, "states": {"about": "All of these are r²SCAN+rVV10's, unless a key names another method. An atom's number is its place in the cell, and a bonded neighbour is any atom within about 1.3 times the sum of the covalent radii, which at a saddle can be a mere contact. Energies count from the surface before the step, with any arriving gas far away. An imaginary wavenumber is from DFT's curvature along a direction that the optimiser's model gave, so its size is a lower limit. Stiff vibrations are the harmonic ones above 1300 cm⁻¹, of the atoms around the reacting bonds alone. Bader's charges are left out where their basins were doubtful, and on a slab with covalent bonds between like atoms, where their signs can mislead. Löwdin's are on another scale, and are too positive by the electrons that their orbitals miss, as their mean shows. A slab's gap and edges are those of the whole thin slab at its k-points, surface states and underside included, so they aren't the material's own. Those points omit Γ, so they can overstate even the slab's gap, and serve only to compare states. Where a molecule has no bound empty level, its LUMO is a state of its box. The dipole is the whole cell's, and is positive where its positive end is on top.", "in_order": [{"state": "the surface before the step", "is": "a minimum", "lengths_Å": {"Si11–Cl159": 2.06}, "bonded_neighbours_Å": {"Si11": "Cl159 2.06, Si23 2.36, Si27 2.36, Si12 2.42", "Cl159": "Si11 2.06"}, "loewdin_charges_e": {"Si11": 0.37, "Cl159": -0.2, "mean of all atoms": 0.04}, "gap_eV": {"r²SCAN+rVV10": 1.84, "HSE06-D3(BJ)": 2.3}, "band_edges_from_the_vacuum_eV": {"r²SCAN+rVV10": {"highest_filled": -6.37, "lowest_empty": -4.54}, "HSE06-D3(BJ)": {"highest_filled": -6.71, "lowest_empty": -4.41}}, "dipole_e_Å": -1.19}, {"state": "the arriving gas", "is": "a molecule of Ge₂H₆", "lengths_Å": {"Ge161–Ge162": 2.4}, "stiff_vibrations_per_cm": [2136, 2141, 2145, 2146, 2155, 2156], "bonded_neighbours_Å": {"Ge161": "H168 1.52, H167 1.52, H166 1.52, Ge162 2.40", "Ge162": "H164 1.52, H165 1.52, H163 1.52, Ge161 2.40"}, "loewdin_charges_e": {"Ge161": 0.28, "Ge162": 0.28, "mean of all atoms": 0.04}, "homo_lumo_gap_eV": {"r²SCAN+rVV10": 6.99, "HSE06-D3(BJ)": 7.16}}, {"state": "the path's start", "is": "a minimum", "energy_eV": -0.22, "lengths_Å": {"Ge161–Si11": 5.46, "Ge162–Cl159": 3.79, "Ge161–Ge162": 2.4, "Si11–Cl159": 2.06}, "stiff_vibrations_per_cm": [2133, 2137, 2142, 2147, 2152, 2172], "bonded_neighbours_Å": {"Si11": "Cl159 2.06, Si27 2.35, Si23 2.35, Si12 2.42", "Cl159": "Si11 2.06", "Ge161": "H167 1.52, H168 1.52, H166 1.52, Ge162 2.40", "Ge162": "H164 1.52, H163 1.52, H165 1.52, Ge161 2.40"}, "loewdin_charges_e": {"Si11": 0.37, "Cl159": -0.19, "Ge161": 0.27, "Ge162": 0.26, "mean of all atoms": 0.04}, "gap_eV": {"r²SCAN+rVV10": 1.83, "HSE06-D3(BJ)": 2.3}, "dipole_e_Å": -1.21}, {"state": "saddle 1", "is": "a saddle", "energy_eV": 1.24, "lengths_Å": {"Ge161–Si11": 3.17, "Ge162–Cl159": 3.62, "Ge161–Ge162": 2.4, "Si11–Cl159": 2.91}, "angles_deg": {"Ge162–Ge161–Si11": 117, "Cl159–Si11–Ge161": 70, "Ge161–Ge162–Cl159": 67, "Si11–Cl159–Ge162": 93}, "imaginary_wavenumber_per_cm": 92, "stiff_vibrations_per_cm": [1760, 2129, 2147, 2177, 2193, 2213], "bonded_neighbours_Å": {"Si11": "H167 1.67, Si27 2.32, Si23 2.34, Si12 2.40", "Cl159": "Si27 2.63", "Ge161": "H168 1.52, H166 1.52, H167 1.65, Ge162 2.40", "Ge162": "H163 1.51, H164 1.51, H165 1.53, Ge161 2.40"}, "loewdin_charges_e": {"Si11": 0.3, "Cl159": -0.48, "Ge161": 0.44, "Ge162": 0.33, "mean of all atoms": 0.04}, "gap_eV": {"r²SCAN+rVV10": 1.55, "HSE06-D3(BJ)": 2.04}, "dipole_e_Å": -0.6, "other_bonds_since_the_reactants": "Si11–H167 and Si27–Cl159 formed"}, {"state": "intermediate 1", "is": "a minimum", "energy_eV": 1.18, "lengths_Å": {"Ge161–Si11": 3.06, "Ge162–Cl159": 3.87, "Ge161–Ge162": 2.41, "Si11–Cl159": 3.24}, "other_bonds_since_the_reactants": "Si11–H167 and Si27–Cl159 formed"}, {"state": "saddle 2", "is": "a saddle", "energy_eV": 2.19, "lengths_Å": {"Ge161–Si11": 2.89, "Ge162–Cl159": 2.48, "Ge161–Ge162": 2.7, "Si11–Cl159": 3.49}, "angles_deg": {"Ge162–Ge161–Si11": 119, "Cl159–Si11–Ge161": 58, "Ge161–Ge162–Cl159": 74, "Si11–Cl159–Ge162": 107}, "imaginary_wavenumber_per_cm": 194, "stiff_vibrations_per_cm": [1596, 1992, 2028, 2077, 2120, 2128], "bonded_neighbours_Å": {"Si11": "H167 1.61, Si27 2.35, Si23 2.35, Si12 2.41, Ge161 2.89", "Cl159": "Ge162 2.48", "Ge161": "H168 1.55, H166 1.56, H167 1.71, Ge162 2.70, Si11 2.89", "Ge162": "H163 1.53, H164 1.53, H165 1.53, Cl159 2.48, Ge161 2.70"}, "loewdin_charges_e": {"Si11": 0.23, "Cl159": -0.39, "Ge161": 0.28, "Ge162": 0.49, "mean of all atoms": 0.04}, "gap_eV": {"r²SCAN+rVV10": 1.81, "HSE06-D3(BJ)": 2.26}, "dipole_e_Å": -0.82, "other_bonds_since_the_reactants": "Si11–H167 formed"}, {"state": "the path's end", "is": "a minimum", "energy_eV": 1.54, "lengths_Å": {"Ge161–Si11": 2.58, "Ge162–Cl159": 2.18, "Ge161–Ge162": 3.7, "Si11–Cl159": 3.68}, "stiff_vibrations_per_cm": [1655, 1829, 1905, 2175, 2197, 2210], "bonded_neighbours_Å": {"Si11": "H167 1.76, Si23 2.38, Si27 2.38, Si12 2.42, Ge161 2.58", "Cl159": "Ge162 2.18", "Ge161": "H166 1.59, H168 1.61, H167 1.66, Si11 2.58", "Ge162": "H163 1.51, H164 1.52, H165 1.52, Cl159 2.18"}, "loewdin_charges_e": {"Si11": 0.27, "Cl159": -0.28, "Ge161": 0.16, "Ge162": 0.61, "mean of all atoms": 0.04}, "gap_eV": {"r²SCAN+rVV10": 1.84, "HSE06-D3(BJ)": 2.3}, "dipole_e_Å": -0.63, "other_bonds_since_the_reactants": "Si11–H167 formed"}, {"state": "the surface after the step", "is": "a minimum", "lengths_Å": {"Ge161–Si11": 2.54}, "stiff_vibrations_per_cm": [1692, 1827, 1844], "bonded_neighbours_Å": {"Si11": "H167 1.83, Si27 2.38, Si23 2.38, Si12 2.43, Ge161 2.54", "Ge161": "H168 1.61, H166 1.61, H167 1.66, Si11 2.54"}, "loewdin_charges_e": {"Si11": 0.28, "Ge161": 0.23, "mean of all atoms": 0.04}, "gap_eV": {"r²SCAN+rVV10": 1.83, "HSE06-D3(BJ)": 2.3}, "band_edges_from_the_vacuum_eV": {"r²SCAN+rVV10": {"highest_filled": -6.21, "lowest_empty": -4.38}, "HSE06-D3(BJ)": {"highest_filled": -6.54, "lowest_empty": -4.24}}, "dipole_e_Å": -0.98, "other_bonds_since_the_reactants": "Si11–H167 formed"}, {"state": "the leaving gas", "is": "a molecule of GeH₃Cl", "lengths_Å": {"Ge162–Cl159": 2.15}, "stiff_vibrations_per_cm": [2167, 2183, 2185], "bonded_neighbours_Å": {"Cl159": "Ge162 2.15", "Ge162": "H164 1.52, H163 1.52, H165 1.52, Cl159 2.15"}, "loewdin_charges_e": {"Cl159": -0.29, "Ge162": 0.65, "mean of all atoms": 0.05}, "homo_lumo_gap_eV": {"r²SCAN+rVV10": 6.65, "HSE06-D3(BJ)": 7.32}}]}, "structures": {"about": "Positions in Å of the reacting groups and the atoms that hold them, with the vacuum along +z. The slab is periodic in its plane, so two bonded atoms may be printed a cell apart. The minima and saddles are r²SCAN+rVV10's.", "the path's start": "Si11 8.39 7.69 14.97; Si12 10.81 7.69 14.98; Si23 7.78 5.76 13.76; Si27 7.78 9.61 13.76; Cl159 7.66 7.71 16.89; Ge161 8.92 5.95 20.12; Ge162 6.52 6.05 20.11; H163 6.03 7.35 19.49; H164 5.92 4.89 19.31; H165 6.00 5.97 21.54; H166 9.39 4.81 21.01; H167 9.49 5.73 18.73; H168 9.49 7.26 20.68", "saddle 1": "Si11 8.53 7.64 14.89; Si12 10.94 7.67 14.91; Si23 7.79 5.74 13.75; Si27 7.69 9.59 13.93; Cl159 6.07 8.85 15.85; Ge161 8.42 7.55 18.05; Ge162 6.28 7.15 19.05; H163 5.49 8.44 19.09; H164 5.59 6.04 18.28; H165 6.63 6.68 20.45; H166 9.52 6.55 18.40; H167 8.22 7.17 16.46; H168 8.96 8.97 17.98", "saddle 2": "Si11 8.51 7.65 14.92; Si12 10.92 7.66 14.94; Si23 7.80 5.75 13.72; Si27 7.77 9.62 13.89; Cl159 5.83 9.45 16.25; Ge161 8.20 8.03 17.77; Ge162 5.88 9.06 18.71; H163 4.55 9.81 18.62; H164 5.59 7.71 19.35; H165 6.83 9.93 19.54; H166 9.22 6.92 18.15; H167 7.72 7.33 16.29; H168 9.11 9.13 17.16", "the path's end": "Si11 8.48 7.63 15.09; Si12 10.89 7.69 14.92; Si23 7.81 5.78 13.75; Si27 7.79 9.58 13.91; Cl159 5.80 9.56 16.71; Ge161 8.19 7.27 17.63; Ge162 5.55 9.55 18.87; H163 4.23 10.22 19.16; H164 5.58 8.09 19.29; H165 6.76 10.32 19.39; H166 9.23 6.33 16.89; H167 7.24 7.20 16.27; H168 8.84 8.58 16.95"}, "notes_on_the_results": {"doubts": ["At the path's end one of a fragment's own H atoms bridges to its site. The equation's product has no such bridge, and the way on to it wasn't calculated.", "The products apart lie below the path's end, so the surface or the molecule has rearranged, and the desorption energy is no plain binding energy.", "By the path's end, Si11–H167 formed too. The equation doesn't show that, and the energies include it."]}, "run_times": ["relaxations with the learned potential PET-MAD and D3(BJ) (160 atoms): 26 s on 8 vCPUs (AMD EPYC).", "search for the step's paths with the learned potential PET-MAD and D3(BJ) (168 atoms): 5,151 s on 16 vCPUs (AMD EPYC).", "r²SCAN+rVV10 relaxation in our DFT code, with the learned potential PET-MAD choosing the steps, 5 runs (160 to 168 atoms): 49 to 153 s each on 16 vCPUs (AMD EPYC).", "r²SCAN+rVV10 single point in our DFT code, with a search for lower electronic states, 10 runs (160 to 168 atoms): 114 to 243 s each on 16 vCPUs (AMD EPYC).", "r²SCAN+rVV10 relaxation of a molecule in our DFT code, with the learned potential PET-MAD choosing the steps, 2 runs (5 to 8 atoms): 14 to 21 s each on 8 vCPUs (AMD EPYC).", "r²SCAN+rVV10 single point of a molecule in our DFT code, with a search for lower electronic states, 2 runs (5 to 8 atoms): 20 s each on 8 vCPUs (AMD EPYC).", "r²SCAN+rVV10 search for saddles and their ends in our DFT code, with the learned potential PET-MAD choosing the steps (168 atoms): 3,605 s on 16 vCPUs (Intel Xeon).", "rev-vdW-DF2 single point of a molecule in our DFT code, with a search for lower electronic states, 2 runs (5 to 8 atoms): 14 to 23 s each on 8 vCPUs (AMD EPYC).", "RPBE single point of a molecule in our DFT code, with a search for lower electronic states, 2 runs (5 to 8 atoms): 6 to 7 s each on 8 vCPUs (AMD EPYC).", "HSE06-D3(BJ) single point of a molecule in our DFT code, with a search for lower electronic states, 2 runs (5 to 8 atoms): 18 to 25 s each on 8 vCPUs (AMD EPYC).", "ωB97M-V single point of a molecule in our DFT code, with a search for lower electronic states, 2 runs (5 to 8 atoms): 39 to 57 s each on 8 vCPUs (AMD EPYC).", "rev-vdW-DF2 single point in our DFT code, with a search for lower electronic states, 2 runs (160 to 163 atoms): 89 to 108 s each on 16 vCPUs (AMD EPYC).", "RPBE single point in our DFT code, with a search for lower electronic states, 2 runs (160 to 163 atoms): 70 to 100 s each on 16 vCPUs (AMD EPYC).", "HSE06-D3(BJ) single point in our DFT code, with a search for lower electronic states (160 atoms): 22 s on one H200.", "ωB97M-V single point in our DFT code, with a search for lower electronic states (160 atoms): 75 s on one H200.", "rev-vdW-DF2 single points on 5 structures in our DFT code, with a search for lower electronic states (168 atoms): 635 s on 16 vCPUs (AMD EPYC).", "RPBE single points on 5 structures in our DFT code, with a search for lower electronic states (168 atoms): 386 s on 16 vCPUs (AMD EPYC).", "HSE06-D3(BJ) single points on 5 structures in our DFT code, with a search for lower electronic states (168 atoms): 104 s on one H200.", "ωB97M-V single points on 5 structures in our DFT code, with a search for lower electronic states (168 atoms): 360 s on one H200.", "r²SCAN+rVV10 force constants by finite differences in our DFT code, 6 runs (160 to 168 atoms): 530 to 2,701 s each on 16 vCPUs (AMD EPYC, Intel Xeon).", "r²SCAN+rVV10 force constants by finite differences in our DFT code, 2 runs (5 to 8 atoms): 58 to 106 s each on 8 vCPUs (AMD EPYC).", "search for the lowest product with the learned potential PET-MAD and D3(BJ) (168 atoms): 273 s on 16 vCPUs (AMD EPYC).", "HSE06-D3(BJ) single point in our DFT code, with a search for lower electronic states (163 atoms): 1,767 s on 16 vCPUs (Intel Xeon).", "a run of our DFT code that needed more memory (163 atoms): 1,294 s on 16 vCPUs (AMD EPYC).", "ωB97M-V single point in our DFT code, with a search for lower electronic states (163 atoms): 2,504 s on 32 vCPUs (Intel Xeon)."]}